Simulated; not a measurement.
{"formula": "TlTbP2Se6", "space_group": "P2_1", "property": "electronic permittivity and Born charges", "method": {"name": "HSE06 perturbation theory, with the ions held, on the structure from r²SCAN+rVV10", "program": "our DFT code", "known_error": "In our tests of HSE06 on 19 crystals without moments, the electronic permittivity was typically 2% from the measured one, and at worst 35% too low, but no tested crystal had 4f in the core."}, "notes": ["The structure's stability wasn't tested in HSE06.", "The values leave out spin–orbit coupling.", "The remaining notes are on the crystal's structure and ground state.", "Tb is calculated as trivalent, with its 4f electrons held in the core, so their moment and levels are left out. Its PAW file is pslibrary's, regenerated with an added f projector that was set by agreement with VASP.", "The gap in r²SCAN+rVV10 is typically 20 to 30% too narrow, by our tests.", "The ground state's values with spin–orbit coupling are our DFT code's without it, plus the changes that VASP finds in r²SCAN, since our DFT code can't add it with our PAW files that hold 4f electrons in the core."], "caution": "Some of these results are doubtful; see the notes after them.", "values": {"electronic_permittivity": null, "refractive_index": null, "principal_refractive_indices": null, "birefringence": null, "reflectance_below_the_gap": null, "electronic_polarisability_Å3_per_formula_unit": null, "electronic_permittivity_tensor": null, "born_charges_e": null}, "structure": {"cell": {"a": 6.761, "b": 7.54, "c": 10.163, "beta": 90.83}, "sites": [["Tl", "2a", 0.1824, 0, 0.4916], ["Tb", "2a", 0.2862, 0.7779, 0.9981], ["P", "2a", 0.1865, 0.2865, 0.8225], ["P", "2a", 0.3125, 0.5065, 0.7012], ["Se", "2a", 0.0917, 0.6915, 0.2601], ["Se", "2a", 0.0993, 0.7178, 0.7297], ["Se", "2a", 0.129, 0.4113, 0.0164], ["Se", "2a", 0.3517, 0.411, 0.5057], ["Se", "2a", 0.425, 0.0859, 0.8275], ["Se", "2a", 0.4267, 0.0875, 0.1752]], "relaxed_in": "r²SCAN+rVV10", "starting_structure": "a calculated one from the Materials Project"}, "ground_state": {"method": "r²SCAN+rVV10", "program": "our DFT code", "energy_above_hull_meV_per_atom": 0, "magnetic_order_without_4f_moments": "none"}, "notes_on_the_results": {"notes": ["The numbers that follow are only as calculated, and are too unsure to count as results. The response to a field didn't converge with the k-points of our usual mesh, and a run on a finer one gave no result.", "Electronic permittivity ε∞, with the ions held: 6.70 along b, and from 6.86 to 7.09 in the plane of a and c, with a mean of 6.88. Well below the gap and above the vibrations, the mean gives a refractive index of 2.624, and the birefringence is 0.075.", "Born charges in e, as means over directions, with their range over an element's sites: Tl +2.14, Tb +3.57, P +1.60 to +1.93, Se −1.74 to −1.37."]}, "run_times": {"this_property": ["Our DFT code, HSE06 single point (20 atoms, 12 k-points): 4.0 min on 16 vCPUs (Intel Xeon).", "Our DFT code, HSE06 DFPT permittivity and Born charges with their ground state (20 atoms, 12 k-points): 20 min on 32 vCPUs (Intel Xeon).", "Our DFT code, r²SCAN DFPT permittivity and Born charges with their ground state, 2 runs (20 atoms): 3.5 min (12 k-points) and 7.8 min (36 k-points, 4×4×4 k-mesh for the field's response in a reduced basis) on 16 vCPUs (Intel Xeon).", "Our DFT code, HSE06 DFPT permittivity and Born charges with their ground state, unfinished (20 atoms, 36 k-points): 10 h on 32 vCPUs (Intel Xeon).", "Together these used 335 vCPU-hours."]}}